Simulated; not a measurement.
{"formula": "La4N2Te3", "space_group": "Pnma", "property": "refractive index and optical absorption", "method": {"name": "r²SCAN+rVV10 by independent particles, moved to HSE06's gap, without excitons, local fields, phonons or spin–orbit coupling", "program": "dft", "known_error": "In our tests on 54 crystals with direct gaps over 1.2 eV, it missed the refractive index measured below the gap by 3% on average, while Abbe numbers were about a quarter too high, and absorption near the edge was often only half the measured."}, "notes": ["If p, d or f levels of Te form a band edge, spin–orbit coupling mixes them, which can brighten a weak or forbidden transition, though not one that parity forbids, and can shrink the spread between polarisations. r²SCAN+rVV10 misplaces the f levels of La, so the transitions from or to them are unreliable.", "The onsets share the error of HSE06's gap. In our tests on 150 semiconductors to which it gave 1 to 4 eV, HSE06 missed the measured gap by 0.3 eV on average, and was up to about 1 eV too narrow in ionic ones.", "The remaining notes are on the crystal's structure and ground state.", "Without spin–orbit coupling, a narrow gap in r²SCAN+rVV10 of a compound of Sb, Te, Hg or Tl can be too wide as well as too narrow."], "caution": "Some of these results are doubtful; see the notes after them.", "values": {"refractive_index_at_long_wavelengths": 2.8, "electronic_permittivity": 7.82, "refractive_index_at_589_nm": 3.21, "refractive_index_at_589_nm_by_polarisation": {"along a": 3.14, "along b": 3.33, "along c": 3.15}, "birefringence_at_long_wavelengths": 0.08, "birefringence_at_589_nm": 0.191, "abbe_number": null, "onset_of_direct_absorption_at_1_per_μm_eV": 1.98, "onset_above_band_gap_eV": 0.54, "onset_of_direct_absorption_at_10_per_μm_eV": 2.67, "direct_absorption_at_589_nm_per_μm": 1.6, "efficiency_of_an_ideal_solar_cell_0.5_μm_thick_by_direct_absorption_percent": 16.6}, "structure": {"cell": {"a": 7.476, "b": 11.813, "c": 11.641}, "sites": [["La", "4c", 0.0885, 0.25, 0.1589], ["La", "4c", 0.2217, 0.25, 0.5297], ["La", "8d", 0.1479, 0.0508, 0.8906], ["N", "8d", 0.0553, 0.6218, 0.9664], ["Te", "4c", 0.4185, 0.25, 0.7701], ["Te", "8d", 0.0684, 0.5769, 0.6359]], "relaxed_in": "r²SCAN+rVV10", "starting_structure": "a calculated one from the Materials Project"}, "ground_state": {"method": "r²SCAN+rVV10", "program": "dft", "energy_above_hull_meV_per_atom": 0, "magnetic_order": "none"}, "notes_on_the_results": {"notes": ["Every transition is moved up by 0.36 eV, which makes the least direct gap 1.66 eV, as in HSE06. The band gap in HSE06 is 1.44 eV, and without phonons nothing is absorbed between the two.", "The transition across r²SCAN+rVV10's least direct gap, at Γ, is forbidden or nearly so: its Kane energy 2|p|²/m is under 0.01 eV. The first transition at that point whose mean Kane energy is 1 eV or more lies 1.19 eV higher.", "Direct absorption that is under 1 per μm, but can still matter in a thick piece, begins at the least direct gap of 1.66 eV.", "Some polarisation reaches 1 per μm at 1.90 eV, and at 2.29 eV all of them do, a spread of 0.38 eV. By axis, it is first reached at 1.90 eV along a, 2.10 eV along b and 2.29 eV along c.", "Up to 9 eV, the mean ε₂, smoothed, has a peak of 11 at 5.2 eV.", "Light of 589 nm lies above the direct gap, so the index there is the real part of a complex one, which we haven't tested and which can change fast with the wavelength. The mean index rises by 0.3399 from 656 to 486 nm, for an Abbe number of 6.5, which doesn't count, since the crystal absorbs at or near those wavelengths.", "Sunlight (AM1.5G) offers 31.3 mA/cm² above the band gap of 1.44 eV, of which a film 500 nm thick on a mirror, with no reflection at its front, absorbs 16.1 by direct transitions. With only the radiative loss of a perfect absorber with that gap, a film's efficiency would be 16.6%.", "The remaining notes are on the crystal's structure and ground state.", "Learned potentials relaxed some other structures of this formula and put them higher, and DFT didn't calculate them, so one may still be lower."]}, "run_times": {"this_property": ["HSE06 single point with band energies (36 atoms, 4 k-points, bands at 8 k-points): 76 s on 32 vCPUs (AMD EPYC).", "r²SCAN+rVV10 single point with independent-particle optics, 2 runs (36 atoms, 16 k-points): 66 s (1 k-point for the optics, 248 empty bands) and 33 min (373 empty bands) on 16 vCPUs (AMD EPYC).", "Together these used 9.7 vCPU-hours."]}}